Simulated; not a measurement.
{"formula": "SrMg2Ti2O7", "space_group": "Imm2", "property": "effective masses", "method": {"name": "r²SCAN without spin–orbit coupling or phonons, as the bare bands' conductivity masses, averaged over each edge's carriers at 300 K", "program": "The DFT code and BoltzTraP2 26.3.1", "known_error": "In our tests against HSE06 with spin–orbit coupling, r²SCAN's mean masses were 8% off for the electrons of 12 semiconductors and 13% off for the holes of nine, which were mostly too light."}, "notes": ["A carrier's mass is the harmonic mean over directions.", "The distance to the next band is the least at one k-point, among the states within 0.1 eV of the edge.", "Values are capped at 50 mₑ. A heavier mass is only rough, and the interpolation's noise can make it far too light.", "Coordinates of k are in the reciprocal axes of the conventional cell.", "The remaining notes are on the crystal's structure and ground state.", "The gap in r²SCAN is typically 20 to 30% too narrow, by our tests."], "structure": {"cell": {"a": 3.959, "b": 16.518, "c": 4.071}, "sites": [["Sr", "2a", 0, 0, 0], ["Mg", "4d", 0, 0.2502, 0.4616], ["Ti", "4d", 0, 0.3859, 1.0019], ["O", "2b", 0, 0.5, 0.9427], ["O", "4d", 0, 0.1177, 0.459], ["O", "4d", 0, 0.2671, 0.9584], ["O", "4d", 0, 0.3834, 0.4473]], "relaxed_in": "r²SCAN", "starting_structure": "a calculated one from the Alexandria database"}, "values": {"electron_mass_mₑ": 2.3, "electron_masses_by_direction_mₑ": {"along a": 0.86, "along c": 9.4, "along b": 17}, "electron_density_of_states_mass_mₑ": 3.9, "effective_density_of_conduction_states_at_300_K_per_cm3": 1.9e+20, "conduction_bottom_at": "zone-boundary point k = (0, 1, 0)", "distance_to_the_next_conduction_band_eV": 0.21, "hole_mass_mₑ": 1.7, "hole_masses_by_direction_mₑ": {"along c": 1.0, "along a": 1.2, "along b": "over 50"}, "hole_density_of_states_mass_mₑ": 3.7, "effective_density_of_valence_states_at_300_K_per_cm3": 1.8e+20, "valence_top_at": "zone-boundary point k = (0.5, 0, 0.5)", "distance_to_the_next_valence_band_eV": 0.02}, "ground_state": {"method": "r²SCAN", "program": "dft", "energy_above_hull_meV_per_atom": 39, "magnetic_order": "none"}, "notes_on_the_results": {"notes": ["Holes, whose edge lies at the zone-boundary point k = (0.5, 0, 0.5): 1.02 mₑ along c, 1.21 along a and 4200 along b, with a harmonic mean of 1.67. Their density-of-states mass, with all bands and valleys, is 3.66 mₑ. At the edge's own wavevector, the next band lies 0.04 eV lower. Among the states within 0.1 eV of the edge, that vertical distance falls to about 0.02 eV."]}, "run_times": {"this_property": ["r²SCAN single point with band energies, 2 runs (12 atoms, 64 k-points): 9 s (bands at 1 k-point) and 17 s (bands at 76 k-points) on 4 vCPUs (AMD EPYC).", "r²SCAN single point with band energies, 4 runs (12 atoms, 64 k-points): from 13 s (bands at 274 k-points) to 22 s (bands at 320 k-points) on 16 vCPUs (AMD EPYC), summing to 66 s.", "BoltzTraP2, band interpolation and Boltzmann transport (12 atoms, 6 bands, 561 irreducible k-points): 5 s on 4 vCPUs (Intel Xeon).", "Together these used 20 vCPU-minutes."]}}